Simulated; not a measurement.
{"formula": "CeU2O6", "space_group": "Immm", "property": "band gap", "method": {"name": "HSE06, without phonons or spin–orbit coupling", "program": "dft", "known_error": "We have no test on such magnets, and in our tests on four magnetic dioxides of actinides HSE06 missed the measured gap by 0.3 eV on average."}, "notes": ["The least direct gap is taken within one spin.", "HSE06's band edges were sought on its k-mesh, at points where the ground state's bands lie at or near their edges, and where its own levels pointed to a narrower gap. So a place that symmetry doesn't fix is usually taken from those bands, and is only rough.", "HSE06 with spin–orbit coupling isn't set up here for magnets.", "Spin–orbit coupling, which is left out, splits a partly filled f shell, and may change this gap markedly.", "Coordinates of k are in the reciprocal axes of the conventional cell.", "The remaining notes are on the crystal's structure and ground state.", "The ground state's moments on uranium are the spins alone, without the orbital moments that spin–orbit coupling brings. The real moments on uranium, and their order, may be quite different, or they may vanish.", "An order of f orbitals can distort a crystal far more here than it really does.", "r²SCAN+U can choose the wrong magnetic order, or give one to a crystal that really has none."], "caution": "The crystal's structure or ground state is in some doubt; see the notes after the results.", "values": {"band_gap_eV": 0.72, "gap_type": "indirect", "valence_top_at": "near k = (0.44, 0.07, 0.98)", "conduction_bottom_at": "zone-boundary point k = (0.5, 0.5, 0)", "least_direct_gap_eV": 0.79, "least_direct_gap_at": "zone-boundary point k = (0.5, 0.5, 0)", "band_gap_with_spin_orbit_eV": null, "sizes_of_the_largest_moments_within_atomic_spheres_μB": {"U": 1.67, "Ce": 0.13}}, "structure": {"cell": {"a": 3.875, "b": 5.459, "c": 11.572}, "sites": [["Ce", "2a", 0, 0, 0], ["U", "4i", 0, 0, 0.3339], ["O", "4h", 0, 0.2441, 0.5], ["O", "8l", 0, 0.2534, 0.1691]], "relaxed_in": "r²SCAN+U (U = 1 eV on Ce and 1 eV on uranium)", "starting_structure": "a calculated one from the Alexandria database"}, "ground_state": {"method": "r²SCAN+U", "program": "dft", "energy_above_hull_meV_per_atom": 13, "band_gap_eV": 0.0, "band_gap_with_spin_orbit_eV": 0.0, "magnetic_order": "ferromagnetic"}, "notes_on_the_results": {"notes": ["Both edges belong to the majority spin.", "The structure was relaxed as a metal's, since r²SCAN+U leaves it no gap.", "The remaining notes are on the crystal's structure and ground state.", "An order of the f orbitals strains the crystal by up to 1.5% and shifts atoms by up to 0.04 Å, which is averaged out in the structure that is given.", "The crystal comes out as a metal with its U, which suits insulators: a U favours moments, and an order of charges or orbitals that would open a gap can be missed.", "Spin–orbit coupling takes the ground state's density of states at the Fermi level from 0.24 to 0.34 per eV per atom."]}, "run_times": {"this_property": ["HSE06 single point with band energies, 3 runs (9 atoms, 128 k-points, spin-polarised): from 8.4 min to 49 min (both of those: bands at 5 k-points) on 16 vCPUs, summing to 1.7 h.", "PBEsol+U single point, 2 runs (9 atoms, 36 k-points, spin-polarised): 19 s to 4.5 min each on 4 vCPUs (Intel Xeon).", "PBEsol+U search for the lowest filling of the orbitals (9 atoms, 36 k-points, spin-polarised, light settings): 1.8 min on 4 vCPUs (Intel Xeon).", "Together these used 28 vCPU-hours."]}}